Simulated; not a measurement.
{"formula": "DyMn12", "space_group": "I-4m2", "property": "orbital make-up of the electronic states", "method": {"name": "r²SCAN, with Löwdin's projections of the states", "program": "our DFT code", "known_error": "In our tests on 61 crystals, our DFT code and VASP agreed within 0.05 eV on a centre and 1 point on a share nine times in ten, but another choice of orbitals often changes a share by 10 to 60% of itself, and typically moves a centre by 0.1 eV, or by 0.3 for an early metal's d and 0.7 for a metal's p."}, "notes": ["Our DFT code projects the states on free atoms' orbitals, made orthogonal by Löwdin's method, and our own script averages over energy, so counts and shares are approximate.", "A shell's centre is the mean energy of the middle 80% of its filled states, over all its element's atoms, and its marks are the means around their 10% and 90% points. Its count includes its share of the bonds, so a formally empty shell has one too.", "Energies are from the Fermi level, and states are counted down to −12 eV, or −17 for Dy 5d. A shell may have gaps between its marks, so its centre is a mean and needn't be a level. Weight in a distant band can pull a mark far out, and the centre too.", "Densities of states are of both spins, and are converged to about 5%, except beside narrow peaks and in dips. Those at the Fermi level are averaged over about 0.1 eV, so beside a steep edge they take in its tail.", "The rest of the states lies in shells that aren't named, such as most elements' outer s, or in no orbital, as between the atoms. Most metals' empty p shells aren't projected on, so their neighbours' counts and shares take in part of that weight.", "The d shell of Dy is wide enough to take in part of the neighbours' states, so its weight in the filled states and at the Fermi level can be too high.", "The remaining notes are on the crystal's structure and ground state.", "Dy is calculated as trivalent, with its 4f electrons held in the core, so their moment and levels are left out. Its PAW file is pslibrary's, regenerated with an added f projector that was set by agreement with VASP.", "r²SCAN can give a metal moments that are too large, or that the real one lacks, and can choose the wrong order.", "r²SCAN's large moments on Mn made several metals' volumes over 5% too large in our tests."], "caution": "The crystal's structure or ground state is in some doubt; see the notes after the results.", "structure": {"cell": {"a": 9.056, "c": 5.036}, "sites": [["Dy", "2a", 0, 0, 0], ["Mn", "8h", 0.2462, 0.7462, 0.25], ["Mn", "8i", 0.2243, 0, 0.5276], ["Mn", "8i", 0.3518, 0, 0.0363]], "relaxed_in": "r²SCAN", "starting_structure": "a measured one from the Crystallography Open Database"}, "values": {"filled_shells": {"Dy 5d": {"electrons_per_atom": 2.5, "centre_eV": -2.27, "lower_mark_eV": -4.8, "upper_mark_eV": -0.5}, "Mn 3d": {"electrons_per_atom": 5.6, "centre_eV": -3.38, "lower_mark_eV": -4.6, "upper_mark_eV": -1.4}}, "states_at_the_fermi_level_per_eV_per_atom": 0.36, "mean_states_per_eV_per_atom_in_ranges_from_the_fermi_level": {"−1.5 to 0 eV": 0.66, "−0.3 to 0 eV": 0.42, "0 to 0.3 eV": 0.7, "0 to 1.5 eV": 1.27}, "shares_at_the_fermi_level_percent": {"Mn 3d": 70, "Dy 5d": 11, "the rest": 19}, "states_at_the_fermi_level_per_eV_per_atom_of_its_element": {"Dy 5d": 0.53, "Mn 3d": 0.27}}, "ground_state": {"method": "r²SCAN", "program": "our DFT code", "energy_above_hull_meV_per_atom": 12, "magnetic_order_without_4f_moments": "antiferromagnetic", "kind_of_order_is_decided_in_this_method": false}, "notes_on_the_results": {"notes": ["Within 1.5 eV of the Fermi level the density of states, per eV and atom and averaged over about 0.1 eV, is highest (2.29) at +0.65 eV. Within 1.5 eV of the Fermi level it is lowest (0.36) at the Fermi level.", "The remaining notes are on the crystal's structure and ground state.", "Its volume ends 18% larger than in the measured structure from which it began, which is beyond the usual error.", "The crystal's relaxation began in space group I4/mmm with 13 atoms in the primitive cell, and didn't keep that symmetry.", "The magnetic order is undecided, since the runs disagree on how the lowest states rank.", "Against the structure on which the magnetic orders were first compared, the lowest one's relaxation strains the crystal by up to 1.8% and shifts atoms by up to 0.19 Å."]}, "run_times": {"this_property": ["Our DFT code, r²SCAN single point with density of states (26 atoms, 112 k-points, 832-point k-mesh for the density of states, spin-polarised): 4.0 min on 16 vCPUs (AMD EPYC)."]}}